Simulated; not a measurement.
{"formula": "NaGa(SO4)2", "space_group": "C2/m", "property": "band gap", "method": {"name": "HSE06, without phonons or spin–orbit coupling, but for the values that name the coupling", "program": "dft"}, "notes": ["HSE06's band edges were sought on its k-mesh, at points where the ground state's bands lie at or near their edges, and where its own levels pointed to a narrower gap. So a place that symmetry doesn't fix is usually taken from those bands, and is only rough.", "Coordinates of k are in the reciprocal axes of the conventional cell."], "structure": {"cell": {"a": 7.898, "b": 5.123, "c": 7.075, "beta": 92.18}, "sites": [["Na", "2a", 0, 0, 0], ["Ga", "2c", 0, 0, 0.5], ["S", "4i", 0.362, 0, 0.7181], ["O", "4i", 0.2407, 0, 0.5536], ["O", "4i", 0.286, 0, 0.8995], ["O", "8j", 0.0273, 0.2636, 0.2985]], "relaxed_in": "r²SCAN", "starting_structure": "a calculated one from the Materials Project"}, "values": {"band_gap_eV": 6.57, "gap_type": "indirect", "valence_top_at": "zone-boundary point k = (1, 0, 0)", "conduction_bottom_at": "Γ", "least_direct_gap_eV": 6.82, "least_direct_gap_at": "near k = (0.04, 0, −0.09)", "band_gap_with_spin_orbit_eV": 6.57}, "ground_state": {"method": "r²SCAN", "program": "dft", "energy_above_hull_meV_per_atom": 0, "band_gap_eV": 5.31, "magnetic_order": "none"}, "notes_on_the_results": {"notes": ["Spin–orbit coupling doesn't change the gap in r²SCAN on this structure, and so is taken not to change HSE06's."], "on_the_method": {"known_error": "In our tests on 19 crystals other than halides to which it gave over 6 eV, HSE06 missed the measured gap, mostly an edge of absorption, by 0.65 eV on average, and was usually too narrow."}}, "run_times": {"this_property": ["HSE06 single point with band energies (12 atoms, 48 k-points, bands at 6 k-points): 13 s on 16 vCPUs (AMD EPYC).", "r²SCAN+SOC single point with band energies (12 atoms, 60 k-points, with a search for the band edges over many further k-points): 8 s on 16 vCPUs (AMD EPYC).", "Together these used 5.6 vCPU-minutes.", "Of these, the runs added for a study of the band edges with spin–orbit coupling (methods run: r²SCAN+SOC) used 2.1 vCPU-minutes.", "A calculation may also rest on runs that weren't added for it."]}}